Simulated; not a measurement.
{"formula": "Ba5OSe4", "space_group": "I4", "property": "lattice thermal conductivity", "of": {"temperature_K": 300}, "method": {"name": "the phonons' Boltzmann equation with three-phonon, four-phonon and isotope scattering, and wave-like tunnelling between branches, on forces from r²SCAN+rVV10", "program": "The DFT code, phono3py 4.13 and FourPhonon 1.3, with our own scripts for the force constants", "known_error": "In our tests near 300 K, some in PBEsol, crystals that were too anharmonic for this method or had imaginary modes came out at 0.3 to 4 times the measured value."}, "notes": ["The crystal is taken as perfectly ordered, and any mixing of its elements on one kind of site, as in a solid solution, would usually lower the conductivity, and greatly if their masses differ widely.", "An element's sites are numbered in the order in which the structure lists them.", "Wavevectors q are in the reciprocal axes of the conventional cell.", "The remaining notes are on the crystal's structure and ground state.", "The gap in r²SCAN+rVV10 is typically 20 to 30% too narrow, by our tests."], "caution": "Some of these results are doubtful; see the notes after them.", "values": {"conductivity_W_per_m_K": null}, "structure": {"cell": {"a": 10.071, "c": 6.557}, "sites": [["Ba", "2a", 0, 0, 0], ["Ba", "8c", 0.0894, 0.2741, 0.4414], ["O", "2a", 0, 0, 0.3828], ["Se", "8c", 0.093, 0.3008, 0.9374]], "relaxed_in": "r²SCAN+rVV10", "starting_structure": "a calculated one from the Alexandria database"}, "ground_state": {"method": "r²SCAN+rVV10", "program": "dft", "energy_above_hull_meV_per_atom": 85, "magnetic_order": "none"}, "notes_on_the_results": {"notes": ["The conductivity isn't settled, since at 300 K the calculated widths of its phonons are on average 42.4% of their frequencies, counting none as over 100%, and we trust this perturbation theory only up to 8%. Without four-phonon scattering, whose calculated rates are unsure once they are so high, the mean width would be 16.5%. The fitted force constants give no imaginary phonon.", "The solution itself came to 0.32 W/(m K), as a mean over directions. That and the figures below may be far off, and count as no values. In our tests, crystals that were too anharmonic mostly came out at 0.4 to 0.9 times their measured conductivities, but CuI at 4 times. The force constants were fitted to the forces in 142 randomly displaced supercells, with Born charges found by perturbation theory with r²SCAN.", "By direction, the solution came to 0.31 W/(m K) in the plane of a and b, and 0.34 along c.", "The heat capacity is 1.21 MJ/(m³ K). In displacements as large as classical thermal motion's, the cubic forces are 19% of the harmonic ones. The strongest bonds set that figure, which says little of a loosely held atom. Over all the modes, most of which carry little heat, the phonons' widths are on average 42.4% of their frequencies, and would be 16.5% without four-phonon scattering. Four-phonon collisions make 49% of the scattering of those that carry the heat.", "Half of the heat is carried by phonons below 74 cm⁻¹, and nine tenths below 292, in a spectrum that reaches 315 and whose widest gap runs from 223 to 266. Half is carried by free paths of over 1.5 nm, in modes that hold 1.2% of the heat capacity. Half is carried by phonons that are faster than 1.7 km/s, and half by those that live longer than 0.63 ps. These medians follow whichever modes still carry the heat, so more scattering can raise them.", "By frequency, in steps of 50 cm⁻¹ from zero, the shares of the heat are 41, 20, 11, 2, 1, 19 and 7%. By branch, counted from the lowest at each wavevector, the first 6 carry 20, 9, 11, 1, 1 and 2%, and the other 24 together 56%.", "These are the 8 modes with the largest shares of the heat on this mesh of 882 wavevectors, each with its number of equivalent wavevectors, its frequency, speed and lifetime, and their joint share: branch 1 at q = (1/7, 0, 0), ×4, 8 cm⁻¹, 1.7 km/s, 29 ps, 8.0%; branch 1 at q = (1/7, 1/7, 0), ×4, 12 cm⁻¹, 1.7 km/s, 27 ps, 6.5%; branch 3 at q = (0, 0, 1/9), ×2, 23 cm⁻¹, 3.8 km/s, 7.4 ps, 6.3%; branch 1 at q = (1/7, 2/7, 0), ×4, 18 cm⁻¹, 1.6 km/s, 9.9 ps, 1.7%; branch 3 at q = (1/7, 0, 1/9), ×8, 26 cm⁻¹, 3.4 km/s, 0.80 ps, 1.6%; branch 2 at q = (1/7, 0, 0), ×4, 10 cm⁻¹, 2.4 km/s, 2.5 ps, 1.3%; branch 1 at q = (1/7, 0, 1/9), ×8, 14 cm⁻¹, 2.0 km/s, 1.6 ps, 1.1%; branch 30 at q = (1/7, 1/7, 1/9), ×8, 287 cm⁻¹, 4.3 km/s, 0.56 ps, 1.1%. The modes nearest Γ also stand for the longer waves that the mesh misses, so their shares, and those of the lowest frequencies, depend on the mesh. The four-phonon rates are sampled at random, so the lifetime and share of a mode that is scattered mostly that way can be far off.", "It would be 63% higher without four-phonon scattering, the same with one isotope of each element, and the same by relaxation times. Tunnelling between modes gives 67% of it, or 0.21 W/(m K), which is left out of the shares of the heat above. Our own correction for the longest sound waves, which phono3py's mesh samples poorly, gives 4% of the conductivity. In grains of 100 nm, whose walls scatter every phonon, it is 0.31 W/(m K), or 97% as much. That includes 0.21 W/(m K) of tunnelling, which was calculated again with the walls' scattering added to the modes' widths. Of the heat in those grains, tunnelling aside, half is carried below 82 cm⁻¹ and nine tenths below 292, and the lowest three branches carry 34%. With tunnelling, the conductivity within such a grain is 0.30 W/(m K) along a, 0.30 along b and 0.33 along c. Tunnelling isn't calculated again for the mean values without four-phonon scattering and with one isotope of each element, but is held at 0.21 W/(m K).", "By the fitted force constants, the lowest optical mode at Γ is 40 cm⁻¹, moving the atoms mostly perpendicular to c, with 70% of its kinetic energy on Ba (65% on Ba2), 19% on O and 12% on Se; and the lowest mode of the waves that double the cell, at q = (1/2, 1/2, 0), is 32 cm⁻¹, moving the atoms mostly perpendicular to c, with 90% of its kinetic energy on Ba (90% on Ba2). Under 40 cm⁻¹ the fit can be off by tens of cm⁻¹, and can hide a weak instability. A mode can be low because its atoms are heavy, so these shares needn't show which atom is held most loosely.", "At 300 K its phonons are strongly damped. Heat then also shifts their frequencies, which is left out, and can change the value by a third or more.", "A separate calculation of its harmonic spectrum, by frozen waves, found no imaginary mode at its own wavevectors."]}, "run_times": {"this_property": ["Drawing of randomly displaced supercells: 1 s on 4 vCPUs (AMD EPYC).", "r²SCAN+rVV10 single point, 64 runs: from 11 s to 18 s (both of those: 30 atoms, 4 k-points) on 4 vCPUs (AMD EPYC), summing to 17 min.", "r²SCAN+rVV10 single point, 82 runs: from 5 s (50 atoms, 2 k-points) to 20 s (50 atoms, 2×2×2 k-mesh) on 16 vCPUs (AMD EPYC), summing to 15 min.", "r²SCAN DFPT permittivity and Born charges with their ground state (10 atoms, 45 k-points, further k-points of its own for the field's response): 29 s on 16 vCPUs (AMD EPYC).", "phono3py and FourPhonon, phonon Boltzmann transport with three-phonon scattering and randomly sampled four-phonon processes, after a fit of force constants to given forces (10 atoms, 882 three-phonon q-points): 2.9 min on 16 vCPUs (AMD EPYC).", "Together these used 5.9 vCPU-hours."]}}